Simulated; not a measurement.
{"formula": "Gd2IrAl4Ge2", "space_group": "I4/mmm", "property": "orbital make-up of the electronic states", "method": {"name": "r²SCAN, with Löwdin's projections of the states", "program": "our DFT code", "known_error": "In our tests on 61 crystals, our DFT code and VASP agreed within 0.05 eV on a centre and 1 point on a share nine times in ten, but another choice of orbitals often changes a share by 10 to 60% of itself, and typically moves a centre by 0.1 eV, or by 0.3 for an early metal's d and 0.7 for a metal's p."}, "notes": ["Our DFT code projects the states on free atoms' orbitals, made orthogonal by Löwdin's method, and our own script averages over energy, so counts and shares are approximate.", "A shell's centre is the mean energy of the middle 80% of its filled states, over all its element's atoms, and its marks are the means around their 10% and 90% points. Its count includes its share of the bonds, so a formally empty shell has one too.", "r²SCAN puts Gd's filled 4f states about 3 eV too high, and its empty ones too low.", "Energies are from the Fermi level, and states are counted down to −12 eV, or −17 for Gd 5d, Al 3p, Ge 4s and Ge 4p. A shell may have gaps between its marks, so its centre is a mean and needn't be a level. Weight in a distant band can pull a mark far out, and the centre too.", "Densities of states are of both spins, and are converged to about 5%, except beside narrow peaks and in dips. Those at the Fermi level are averaged over about 0.1 eV, so beside a steep edge they take in its tail.", "The rest of the states lies in shells that aren't named, such as most elements' outer s, or in no orbital, as between the atoms. Most metals' empty p shells aren't projected on, so their neighbours' counts and shares take in part of that weight.", "The d shell of Gd is wide enough to take in part of the neighbours' states, so its weight in the filled states and at the Fermi level can be too high.", "These states are calculated without spin–orbit coupling, which would split Gd 4f and Ir 5d.", "The remaining notes are on the crystal's structure and ground state.", "r²SCAN can choose the wrong magnetic order in a metal."], "structure": {"cell": {"a": 4.219, "c": 19.659}, "sites": [["Gd", "4e", 0, 0, 0.1842], ["Ir", "2a", 0, 0, 0], ["Al", "8g", 0, 0.5, 0.0679], ["Ge", "4e", 0, 0, 0.3377]], "relaxed_in": "r²SCAN", "starting_structure": "a calculated one, made by putting other elements into a structure from the Materials Project or the Crystallography Open Database and relaxing it with the learned potential PET-OMat"}, "values": {"filled_shells": {"Gd 5d": {"electrons_per_atom": 2.3, "centre_eV": -2.61, "lower_mark_eV": -7.4, "upper_mark_eV": -0.4}, "Gd 4f": {"electrons_per_atom": 7.0, "centre_eV": -5.48, "lower_mark_eV": -5.6, "upper_mark_eV": -5.4}, "Ir 5d": {"electrons_per_atom": 8.2, "centre_eV": -3.9, "lower_mark_eV": -5.8, "upper_mark_eV": -2.1}, "Al 3p": {"electrons_per_atom": 2.0, "centre_eV": -4.24, "lower_mark_eV": -9.0, "upper_mark_eV": -1.1}, "Ge 4s": {"electrons_per_atom": 1.3, "centre_eV": -8.76, "lower_mark_eV": -10.3, "upper_mark_eV": -5.1}, "Ge 4p": {"electrons_per_atom": 3.0, "centre_eV": -2.89, "lower_mark_eV": -5.8, "upper_mark_eV": -1.2}}, "states_at_the_fermi_level_per_eV_per_atom": 0.22, "mean_states_per_eV_per_atom_in_ranges_from_the_fermi_level": {"−1.5 to 0 eV": 0.3, "−0.3 to 0 eV": 0.22, "0 to 0.3 eV": 0.26, "0 to 1.5 eV": 0.51}, "shares_at_the_fermi_level_percent": {"Gd 5d": 46, "Al 3p": 19, "Ge 4p": 15, "Ir 5d": 6, "Gd 4f": 3, "Ge 4s": 1, "the rest": 9}, "states_at_the_fermi_level_per_eV_per_atom_of_its_element": {"Gd 5d": 0.45, "Gd 4f": 0.032, "Ir 5d": 0.13, "Al 3p": 0.095, "Ge 4s": 0.007, "Ge 4p": 0.14}}, "ground_state": {"method": "r²SCAN", "program": "our DFT code", "energy_above_hull_meV_per_atom": 0, "magnetic_order": "antiferromagnetic"}, "notes_on_the_results": {"notes": ["Within 1.5 eV of the Fermi level the density of states, per eV and atom and averaged over about 0.1 eV, is highest (2.40) at the upper end of that range. Within 1.5 eV of the Fermi level it is lowest (0.22) at the Fermi level."]}, "run_times": {"this_property": ["Our DFT code, r²SCAN single point with density of states (18 atoms, 6×6×6 k-mesh, 1,584-point k-mesh for the density of states, spin-polarised): 3.1 min on 16 vCPUs (Intel Xeon)."]}}